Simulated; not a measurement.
{"subject": "GaSb with Mg on 3.12% of the Ga sites (5.5×10²⁰ cm⁻³)", "series": ["Dopants on 3.12% of the Ga sites of GaSb (5.5×10²⁰ cm⁻³)", "Mg on Ga in GaSb"], "host": {"name": "GaSb", "space_group": "F-43m", "conventional_vectors_ang": {"a": [0.0, 0.0, -6.105], "b": [0.0, 6.105, 0.0], "c": [6.105, 0.0, 0.0]}, "about": "Its lattice was relaxed beforehand in our DFT code, with r²SCAN+rVV10.", "conduction_edge_at": "Γ", "valence_edge_at": "Γ"}, "cell": {"about": "One neutral dopant in a periodic cell with the undoped lattice, so the dopants form an ordered array, all of them substitutional, with no pairs, clusters or compensating defects. It doesn't show whether so much can be dissolved, or how much of it would be active in a real sample. In particular, one neutral dopant can't form a negative DX centre by taking another's electron.", "formula": "Ga31Sb32Mg", "nearest_dopants_apart_ang": 12.2, "vectors_ang": [[12.209, 0.0, 0.0], [0.0, 12.209, 0.0], [0.0, 0.0, 12.209]]}, "structure": {"method": "r²SCAN in VASP 6.6.1 (our patched build), on a k-mesh of 3×3×3, through Γ, with our own optimiser. PBEsol first relaxed 6 starts with no symmetry in a cell of 64 atoms: the dopant on its site, with its neighbours moved out or in, with a bond broken in either of two ways, and shaken. r²SCAN then relaxed the lowest few there, each with the symmetry that it nearly had, and the best once more with no symmetry and a bond stretched. A form with less symmetry is taken only if it's lower by about 0.03 eV. In r²SCAN, a dopant whose valence differs from the replaced atom's began with a moment, and unless one is given lost it, or was lower without it. A hybrid's own relaxation, which wasn't run, might trap a carrier that this leaves free.", "site": "Ga site, beside 4 Sb", "point_group": "-43m", "keeps_the_site's_symmetry": true, "dopant's_move_ang": 0.0, "bonds_ang": ["Sb 2.719", "Sb 2.719", "Sb 2.719", "Sb 2.719"], "the_replaced_atom's_bonds_ang": ["Sb 2.643", "Sb 2.643", "Sb 2.643", "Sb 2.643"], "atoms_near_the_dopant_ang": ["Mg 0.000 0.000 0.000", "Sb 1.570 -1.570 -1.570", "Sb 1.570 1.570 1.570", "Sb -1.570 -1.570 1.570", "Sb -1.570 1.570 -1.570"]}, "lattice_strain": {"method": "r²SCAN in VASP 6.6.1 (our patched build): the doped cell's stress, less the undoped cell's and corrected for the plane waves' cutoff and the forces left on its atoms, over the host's stiffness. This is the strain that would free the cell, to first order, averaged over the dopant's orientations. It includes the free carriers' own effect. The bands below are at the undoped lattice, and the gap's further change is the undoped host's under this strain, in r²SCAN.", "known_error": "Against measured lattices, for 17 dopants in Si, Ge, diamond, GaAs, GaSb and two oxides, the median error in the strain over the dopants' density was 0.25 Å³, or 9%, with every sign right, which passed our check. In those oxides, Nb's in SrTiO₃ was 1% too large, and Sn's in In₂O₃ 37% too small. It has no layered host.", "mean_linear_strain_percent": 0.142, "linear_strain_over_the_dopants'_density_ang3": 2.59, "gap's_further_change_eV": -0.033}, "bands": {"method": "Each method is a self-consistent run in VASP 6.6.1 (our patched build) on the structure above, with a Gaussian smearing of 0.08 eV and no spin–orbit coupling. Our own script unfolds its orbitals by projecting them on the host's Bloch states. A doped cell's band edge is where most of the weight of the host's edge state has gone, so the dopant's own states may lie in the gap beyond it. Where the dopant splits degenerate states, an edge or valley is the mean of those that fold onto one k-point of the cell. Changes are from the same cell with no dopant, and an edge's own shift is against the mean potential at the cores of the host's atoms beyond the dopant's neighbours. A share on an atom is that of the weight within all the atoms' spheres. Carriers count as free where over half of their orbital (or 35%, if that gives a whole number of them) lies on the host's few states nearest the edge, or nearly all on its nearest dozen, and the edge itself holds some. Two filled orbitals that share one such state evenly count as one. The plane waves reach 430 eV, with the PAW files Ga_d_GW, Mg_GW and Sb_GW. The undoped host's Fermi surface for that many carriers comes from fine k-meshes of its primitive cell, in the same method, at 0 K, and gives the rigid bands' values. The unfolded band's shift and slope at 4 pairs of k-points then give the values with the dopant, and those with the same carriers in a uniform background in its place. Those points lie away from the array's Bragg planes, on HSE06's surface for the nearest of 0.5, 1, 2 or 3 carriers in the cell. An ordered array also slows an orbital just by mixing in the host's states that it folds nearby, as a random alloy wouldn't. So the slope is divided by that which the same mixture of up to 14 of the nearest would have in the rigid bands. The Fermi level and the edges keep the array's repulsion between those states, except among nearly level ones, whose mean is taken. The optical mass is ne²/ε₀ωp², with ωp unscreened, so a measured plasma edge lies lower by about √ε∞. It has no enhancement by phonons. None of these functionals has the carriers' dynamical screening, which narrows a real doped crystal's gap, and only the hybrid has part of their exchange. The absorption edge is the lowest vertical transition that the carriers don't block, whether or not it's allowed, with no excitons or band tails. The band that holds no carriers is taken to shift as its edge does. The array folds host states near the valence edge onto each other, and the dopant's self-consistent potential mixes them. The scattering potential is the root-mean-square matrix element between those that first become nearly level, about 0.30 eV from the edge and 0.52 Å⁻¹ apart, times the cell's volume. Where a second band is nearly level at the same wavevector, the mean includes the element with it too, which may be zero by symmetry. In the Born approximation the rate of scattering between them goes as its square. It isn't a mobility, and says nothing of scattering between other states. It's left out where the dopant mixes them strongly with further levels.", "known_error": "The masses missed our check against measured plasma energies: for 10 pairs of host and dopant, HSE06's median error was 32%, and the meta-GGAs' 19 to 34%. In HSE06, Mo in In₂O₃ got no mass, and counts as a miss. P in Ge was within 1%, Sn in In₂O₃ about 10% too light, C in GaAs 45% too heavy, and Nb in SrTiO₃ 65% too light. Two labs' masses for Al in ZnO themselves differ by a factor of 1.8. The rise of the absorption edge, or of the Fermi level over the valence edge, missed our check: for 10 donors in oxides and GaN, HSE06's was always above the measured one, by a median of 0.24 eV, or 82%, and the meta-GGAs' by 0.23 to 0.29 eV. It had the right order in 39 of the 41 pairs of one lab's samples that differ by over 0.05 eV. The gap's narrowing by carriers missed our check: for Si in β-Ga₂O₃ and Zn in GaAs, HSE06 gave only about 12% of that inferred from measurements, and the meta-GGAs about 5%. In our tests on F in ZnO and Al in Si, a cutoff of 620 eV with finer grids moved the meta-GGAs' change of gap, Fermi level and mass by at most 1%. For Al in 54 atoms of Si, a finer k-mesh moved HSE06's by 3%, 1% and under 1%. The array's shape matters. For 147 dopants in two shapes of cell, scaled to one concentration, r²SCAN's change of gap differed by a median of 0.012 eV (28% of it), and for one in ten by over 0.04 eV, or more than its own size. Between two shapes of cell, for 120 donors and acceptors in r²SCAN, the dopant's effect on the Fermi level differed by a median of 0.006 eV (2% of its depth), and for one in ten by over 0.04 eV (9%). Its effect on the mass differed by under 4% of the mass for nine in ten. ", "r²SCAN, a meta-GGA": {"k_mesh": "5×5×5, through Γ", "spin": "It was run without spin.", "outcome": "Each dopant gives 1 free hole to the host's valence band, or 5.5×10²⁰ cm⁻³.", "gap_change_eV": 0.024, "conduction_edge": {"shift_eV": 0.076, "weight_kept_percent": 93, "on_the_dopant_percent": 0.1}, "valence_edge": {"shift_eV": 0.052, "weight_kept_percent": 98, "on_the_dopant_percent": 0.3}, "next_valleys": [{"band": "conduction", "at": "L", "from_the_edge_when_undoped_eV": 0.194, "change_eV": -0.022}, {"band": "conduction", "at": "0.81 of the way from Γ to X", "from_the_edge_when_undoped_eV": 0.557, "change_eV": -0.03}], "free_holes": {"with_the_dopant": {"fermi_level_below_the_valence_edge_eV": 0.241, "fermi_level_below_the_conduction_edge_eV": 0.771, "absorption_edge's_rise_eV": 0.472, "optical_mass_in_electron_masses": 0.324, "unscreened_plasma_energy_eV": 1.53}, "undoped_in_a_uniform_background": {"gap_change_eV": 0.001, "fermi_level_below_the_valence_edge_eV": 0.253, "absorption_edge's_rise_eV": 0.461, "optical_mass_in_electron_masses": 0.314, "unscreened_plasma_energy_eV": 1.55}, "undoped_with_rigid_bands": {"fermi_level_below_the_valence_edge_eV": 0.254, "absorption_edge's_rise_eV": 0.461, "optical_mass_in_electron_masses": 0.313, "unscreened_plasma_energy_eV": 1.56, "states_at_the_fermi_level_per_eV_cm3": 3.4e+21}, "rigid_bands'_change_with_spin_orbit_coupling": {"fermi_level's_depth_eV": 0.173, "optical_mass_percent": 29}}, "band_at_the_fermi_surface": {"slope_over_the_undoped_band's": 0.97, "at_each_pair_of_k_points": [0.97, 0.96, 0.97, 0.97], "with_only_the_seven_nearest_put_down_to_the_array": 0.96, "with_the_array's_own_slowing": 0.95, "weight_kept_percent": 96, "on_the_dopant_percent": 0.4, "on_the_replaced_atom_when_undoped_percent": 0.7}, "scattering_potential_for_holes_eV_ang3": 49.0}, "TASK, a meta-GGA made for band gaps": {"k_mesh": "5×5×5, through Γ", "spin": "It was run without spin.", "outcome": "Each dopant gives 1 free hole to the host's valence band, or 5.5×10²⁰ cm⁻³.", "gap_change_eV": 0.034, "conduction_edge": {"shift_eV": 0.09, "weight_kept_percent": 93, "on_the_dopant_percent": 0.0}, "valence_edge": {"shift_eV": 0.056, "weight_kept_percent": 98, "on_the_dopant_percent": 0.3}, "next_valleys": [{"band": "conduction", "at": "L", "from_the_edge_when_undoped_eV": 0.225, "change_eV": -0.027}, {"band": "conduction", "at": "0.81 of the way from Γ to X", "from_the_edge_when_undoped_eV": 0.684, "change_eV": -0.046}], "free_holes": {"with_the_dopant": {"fermi_level_below_the_valence_edge_eV": 0.258, "fermi_level_below_the_conduction_edge_eV": 1.185, "absorption_edge's_rise_eV": 0.496, "optical_mass_in_electron_masses": 0.312, "unscreened_plasma_energy_eV": 1.56}, "undoped_in_a_uniform_background": {"gap_change_eV": 0.001, "fermi_level_below_the_valence_edge_eV": 0.272, "absorption_edge's_rise_eV": 0.476, "optical_mass_in_electron_masses": 0.301, "unscreened_plasma_energy_eV": 1.59}, "undoped_with_rigid_bands": {"fermi_level_below_the_valence_edge_eV": 0.272, "absorption_edge's_rise_eV": 0.476, "optical_mass_in_electron_masses": 0.3, "unscreened_plasma_energy_eV": 1.59, "states_at_the_fermi_level_per_eV_cm3": 3.2e+21}}, "band_at_the_fermi_surface": {"slope_over_the_undoped_band's": 0.96, "at_each_pair_of_k_points": [0.96, 0.96, 0.96, 0.96], "with_only_the_seven_nearest_put_down_to_the_array": 0.95, "with_the_array's_own_slowing": 0.94, "weight_kept_percent": 96, "on_the_dopant_percent": 0.4, "on_the_replaced_atom_when_undoped_percent": 0.7}, "scattering_potential_for_holes_eV_ang3": 51.0}, "LAK, a meta-GGA made for gaps and bonding": {"k_mesh": "5×5×5, through Γ", "spin": "It was run without spin.", "outcome": "Each dopant gives 1 free hole to the host's valence band, or 5.5×10²⁰ cm⁻³.", "gap_change_eV": 0.011, "conduction_edge": {"shift_eV": 0.068, "weight_kept_percent": 92, "on_the_dopant_percent": 0.1, "split_between": [{"shift_eV": 0.039, "weight_percent": 82}, {"shift_eV": 0.312, "weight_percent": 10}]}, "valence_edge": {"shift_eV": 0.057, "weight_kept_percent": 98, "on_the_dopant_percent": 0.3}, "next_valleys": [{"band": "conduction", "at": "L", "from_the_edge_when_undoped_eV": 0.126, "change_eV": -0.015}, {"band": "conduction", "at": "0.81 of the way from Γ to X", "from_the_edge_when_undoped_eV": 0.455, "change_eV": -0.02}], "free_holes": {"with_the_dopant": {"fermi_level_below_the_valence_edge_eV": 0.243, "fermi_level_below_the_conduction_edge_eV": 1.016, "absorption_edge's_rise_eV": 0.452, "optical_mass_in_electron_masses": 0.329, "unscreened_plasma_energy_eV": 1.52}, "undoped_in_a_uniform_background": {"gap_change_eV": -0.005, "fermi_level_below_the_valence_edge_eV": 0.254, "absorption_edge's_rise_eV": 0.447, "optical_mass_in_electron_masses": 0.319, "unscreened_plasma_energy_eV": 1.54}, "undoped_with_rigid_bands": {"fermi_level_below_the_valence_edge_eV": 0.255, "absorption_edge's_rise_eV": 0.453, "optical_mass_in_electron_masses": 0.318, "unscreened_plasma_energy_eV": 1.54, "states_at_the_fermi_level_per_eV_cm3": 3.4e+21}}, "band_at_the_fermi_surface": {"slope_over_the_undoped_band's": 0.97, "at_each_pair_of_k_points": [0.97, 0.97, 0.97, 0.97], "with_only_the_seven_nearest_put_down_to_the_array": 0.96, "with_the_array's_own_slowing": 0.95, "weight_kept_percent": 95, "on_the_dopant_percent": 0.5, "on_the_replaced_atom_when_undoped_percent": 0.8}, "scattering_potential_for_holes_eV_ang3": 51.0}, "no_result": {"HSE06": "It wasn't run in this cell."}}, "run_times": ["PBEsol relaxation of a doped cell in VASP, 6 runs (64 atoms): 109 to 318 s each on 16 vCPUs (AMD EPYC).", "r²SCAN relaxation of a doped cell in VASP, 2 runs (64 atoms): 764 to 4,553 s each on 32 vCPUs (AMD EPYC, Intel Xeon).", "r²SCAN bands of the doped cell in VASP (64 atoms): 1,229 s on 32 vCPUs (Intel Xeon).", "r²SCAN stress of the doped cell in VASP (64 atoms): 1,906 s on 32 vCPUs (AMD EPYC).", "r²SCAN stress of the undoped cell in VASP (64 atoms): 1,330 s on 32 vCPUs (Intel Xeon).", "r²SCAN bands of the undoped cell in VASP (64 atoms): 1,388 s on 32 vCPUs (AMD EPYC).", "r²SCAN bands of the undoped cell with carriers in a uniform background in VASP (64 atoms): 1,284 s on 32 vCPUs (AMD EPYC).", "TASK bands of the doped cell in VASP (64 atoms): 1,776 s on 32 vCPUs (Intel Xeon).", "TASK bands of the undoped cell in VASP (64 atoms): 1,499 s on 32 vCPUs (AMD EPYC).", "TASK bands of the undoped cell with carriers in a uniform background in VASP (64 atoms): 1,447 s on 32 vCPUs (AMD EPYC).", "LAK bands of the doped cell in VASP (64 atoms): 1,282 s on 32 vCPUs (AMD EPYC).", "LAK bands of the undoped cell in VASP (64 atoms): 1,318 s on 32 vCPUs (Intel Xeon).", "LAK bands of the undoped cell with carriers in a uniform background in VASP (64 atoms): 1,091 s on 32 vCPUs (AMD EPYC)."]}